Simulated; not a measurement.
{"formula": "Tm4Ni2InGe4", "space_group": "C2/m", "property": "optical response and colour of a metal", "method": {"name": "r²SCAN", "program": "our DFT code", "known_error": "In our tests on 21 metals, its reflectance near 633 nm missed the measured one by 4 percentage points in the median, but by 19 to 28 in copper, TiN and AuAl₂, and in an earlier test by 38 in VN."}, "notes": ["The spectrum is that of independent particles, without local fields or spin–orbit coupling. The free electrons' damping isn't calculated, but taken as 0.1 eV. The transitions between bands are smeared by 0.1 eV, and their lifetimes, which would smooth peaks and dips, are left out.", "A reflectance is a flat surface's at normal incidence, and the colour is that of its mirror reflection in daylight. They and ε are means over polarisations. The film is free-standing and has that mean ε, and the sunlight is AM1.5G. The sphere is far smaller than the wavelength, and a value for a range is a mean over photon energy.", "The 4f electrons of Tm are held in the core, so every transition from or to them is missing.", "The lowest plasmon is taken as the first energy at which ε₁ rises through zero with an ε₂ under 2, or under 5 if that zero is sharp. The strongest peak of energy loss can lie far higher. Over 8 eV ε₁ often grazes zero, so the plasmon can be many eV wide, and another zero could have counted. Its energy hasn't been tested against measurement.", "The remaining notes are on the crystal's structure and ground state.", "Tm is calculated as trivalent, with its 4f electrons held in the core, so their moment and levels are left out. Its PAW file is pslibrary's, regenerated with an added f projector that was set by agreement with VASP."], "values": {"unscreened_plasma_energy_of_free_electrons_eV": 2.55, "least_unscreened_plasma_energy_over_polarisations_eV": 2.11, "polarisation_of_plasmon_and_onset": "in the direction in which the crystal conducts best", "lowest_plasmon_eV": 15.54, "interband_onset_eV": null, "reflectance_percent": {"450 nm": 47, "550 nm": 51, "633 nm": 51, "650 nm": 51}, "permittivity_at_633_nm": {"ε1": 6.0, "ε2": 21}, "interband_ε2": {"0.5 eV": 38, "0.75 eV": 22, "1 eV": 24, "1.25 eV": 25, "1.5 eV": 22, "2 eV": 21, "3 eV": 15, "5 eV": 9.5}, "colour_CIELAB": {"L*": 76, "a*": -1, "b*": 3, "C*": 3}, "sunlight_absorbed_by_an_opaque_piece_percent": 49, "daylight_through_a_10_nm_film_percent": 23, "width_of_hyperbolic_range_eV": 0.0, "absorption_of_a_small_sphere_in_water_um2_per_um3": {"400 to 700 nm": 13, "700 to 1350 nm": 4.9}, "mean_interband_ε2_from_800_to_2500_nm": 24}, "structure": {"cell": {"a": 15.249, "b": 4.169, "c": 6.929, "beta": 108.68}, "sites": [["Tm", "4i", 0.3442, 0, 0.0623], ["Tm", "4i", 0.4072, 0, 0.6071], ["Ni", "4i", 0.2166, 0, 0.6455], ["In", "2a", 0, 0, 0], ["Ge", "4i", 0.065, 0, 0.6631], ["Ge", "4i", 0.2031, 0, 0.2698]], "relaxed_in": "r²SCAN", "starting_structure": "a measured one from the Crystallography Open Database"}, "ground_state": {"method": "r²SCAN", "program": "our DFT code", "energy_above_hull_meV_per_atom": 0, "magnetic_order_without_4f_moments": "none"}, "notes_on_the_results": {"notes": ["The free electrons' plasma energy is 2.55 eV (3.0 along b, 2.5 at 40° from a and 2.1 at 22° from c). The plasmon is given for light polarised in the direction in which the crystal conducts best. That polarisation's ε₁ first rises through zero at 1.02 eV, but with an ε₂ of 20 that is too damped to count as a plasmon. The lowest zero that is sharp, or has little loss, is the plasmon at 15.54 eV.", "For light polarised in the direction in which the crystal conducts best, the ε₂ of the transitions between bands is already over 1 at 0.3 eV, the lowest energy that is looked at, so no onset is given. A clear window, in which it stays under 1 just above the plasmon, is looked for only where the plasmon lies under 5 eV.", "At 633 nm, depending on the polarisation, the reflectance runs from 45 to 55%, a contrast of 10 points.", "The absorption of a small sphere of it in water has no strong, clear peak between 0.5 and 5 eV, but rises to 54 μm² per μm³ by 5 eV. The sphere's plasmon needs ε₁ near −3.5 and a small ε₂.", "From 2.82 eV to 5.06 eV, ε₁ is negative for one polarisation and positive for another, and that is the widest of several such stretches. But to count as hyperbolic it has to be larger in size than ε₂ in both, and no such range is 0.05 eV wide. Within that stretch it comes nearest at 4.40 eV, where ε is −2.5 + 11i at 42° from a and 1.8 + 9.8i along b."]}, "run_times": {"this_property": ["Our DFT code, r²SCAN single point with independent-particle optics (11 atoms, 336 k-points, 91 empty bands): 30 min on 16 vCPUs (AMD EPYC)."]}}